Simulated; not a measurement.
{"formula": "LaCuO2", "space_group": "R-3m", "property": "the optical frequencies, with the atoms that move in each", "method": {"name": "lattice dynamics at Γ, starting from the crystal as relaxed in r²SCAN0", "program": "our DFT code", "run_in": "r²SCAN0", "as_run": ["Our DFT code calculated the vibrations at Γ by perturbation theory in r²SCAN0, for the relaxed crystal."], "in_general": "The harmonic frequencies at the zone centre of the primitive cell are calculated in the ground state's own method and magnetic order, for a metal or an insulator. They leave out the longitudinal shift, anharmonicity and the rest of the zone, so they can't show that a crystal is stable. Against 15 or more crystals' measurements, r²SCAN's and HSE06's highest frequency was typically 2 or 3% off, more if soft. Our DFT code gives the force constants, or VASP the forces on displaced atoms, from which our own scripts take them. The scripts impose the crystal's symmetry and the acoustic sum rule, and find the modes."}, "notes": ["Our DFT code calculated the vibrations at Γ by perturbation theory in r²SCAN0, for the relaxed crystal."], "values": {"lowest_optical_vibration_at_Γ_in_cm⁻¹": 119, "highest_vibration_at_Γ_without_the_longitudinal_shift_in_cm⁻¹": 662}, "structure": {"cell": {"a": 3.832, "c": 16.952}, "sites": [["La", "3a", 0, 0, 0], ["Cu", "3b", 0, 0, 0.5], ["O", "6c", 0, 0, 0.3941]], "relaxed_in": "r²SCAN0", "starting_structure": "a measured one from the Crystallography Open Database"}, "notes_on_the_results": {"notes": ["Optical vibrations at Γ in cm⁻¹, each with the element that has the largest share of its kinetic energy: 119 (×2, 67% Cu), 207 (44% Cu), 289 (×2, 86% O), 313 (×2, 100% O), 628 (71% O), 662 (100% O). In a polar crystal these are the transverse frequencies.", "Each element's frequency in cm⁻¹, if one of its atoms moved in every primitive cell, all in step, with the other atoms held, as a root mean square over sites and directions: La 116, Cu 233 and O 421. That leaves out the forces between an atom and its own copies, the nearest 3.8 Å away, so an atom that moved alone could be far faster. The root mean square of all the frequencies at Γ, with the three acoustic ones as zero, is 325 cm⁻¹."]}, "run_times": {"this_calculation": ["Our DFT code, r²SCAN0 DFPT Γ-point phonons with their ground state (4 atoms, 196 k-points): 2.0 min on 16 vCPUs (AMD EPYC)."]}}